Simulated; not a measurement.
{"formula": "LaCuOS", "space_group": "P4/nmm", "property": "the gap's shift by zero-point motion and by warming, and its slope", "method": {"name": "the gap with temperature, starting from the crystal as relaxed in r²SCAN", "program": "VASP 6.6.1; our DFT code; the learned potential PET-MAD; the learned potential PET-OMat", "settings": {"functional": "r2SCAN"}, "run_in": "r²SCAN", "in_general": "Second-order perturbation theory (Allen, Heine and Cardona, non-adiabatic) shifts the ground state's band edges by PBEsol's or r²SCAN's harmonic phonons, corrected for long polar waves. Thermal expansion comes from a learned potential, which relaxes the crystal itself, and its effect from the ground state's method. Anharmonicity, spin–orbit coupling and excitons are omitted. PBE's zero-point shifts mostly lie within 25% of measured ones (Miglio and others, 2020), and slopes are usually too gentle. A run that names no functional takes r²SCAN where the tool allows that for the crystal, and otherwise PBEsol. In our tests on 15 crystals, r²SCAN's zero-point shifts were 40% over measured ones at the median. PBEsol's shifts are ABINIT's or Quantum ESPRESSO 7.5's, with our own pseudopotentials. r²SCAN's are VASP's, from displaced supercells. Our scripts join the sums and work out α, the expansion, supercells' force constants and, outside ABINIT, the longest waves."}, "values": {"zero-point_shift_of_the_gap_with_r²SCAN's_phonons_in_meV": null, "shift_of_the_gap_at_300_K_from_the_static_crystal's_with_r²SCAN's_phonons_in_meV": null, "change_of_the_gap_with_temperature_near_300_K_with_r²SCAN's_phonons_in_meV/K": null, "change_of_the_gap_with_temperature_near_300_K_at_a_fixed_lattice_with_r²SCAN's_phonons_in_meV/K": null, "zero-point_shift_of_the_gap_at_a_fixed_lattice_with_r²SCAN's_phonons_in_meV": null, "shift_of_the_gap_at_300_K_at_a_fixed_lattice_with_r²SCAN's_phonons_in_meV": null, "band_gap_at_300_K_with_r²SCAN's_phonons_in_eV": null, "Fröhlich_coupling_α_of_the_more_strongly_coupled_carrier_with_r²SCAN's_phonons": null}, "structure": {"origin_choice": 2, "cell": {"a": 3.98, "c": 8.536}, "sites": [["La", "2c", 0.25, 0.25, 0.3515], ["Cu", "2a", 0.75, 0.25, 0], ["O", "2b", 0.75, 0.25, 0.5], ["S", "2c", 0.25, 0.25, 0.8419]], "relaxed_in": "r²SCAN", "starting_structure": "a measured one from the Crystallography Open Database"}, "notes_on_the_results": {"notes": ["The gap with temperature, by the non-adiabatic theory of Allen, Heine and Cardona in VASP, with r²SCAN's electrons and harmonic phonons in the ground state's own cell: no result. Its electrons didn't reach self-consistency in r²SCAN."]}, "run_times": {"this_calculation": ["Our DFT code, r²SCAN single point, 8 runs (8 atoms): from 6 s (100 k-points) to 9 s (294 k-points) on 4 vCPUs (AMD EPYC), summing to 68 s.", "Our DFT code, r²SCAN DFPT permittivity and Born charges with their ground state (8 atoms, 100 k-points, further k-points of its own for the field's response): 58 s on 4 vCPUs (Intel Xeon).", "The learned potential PET-MAD, relaxation, and quasi-harmonic phonons in supercells (8-atom unit cell): 2.7 min on 4 vCPUs (AMD EPYC).", "Our DFT code, r²SCAN single point with band energies, 7 runs (8 atoms, 64 k-points, bands at 24 k-points): 7 s each on 4 vCPUs (AMD EPYC), summing to 49 s.", "The learned potential PET-OMat, relaxation, and quasi-harmonic phonons in supercells (8-atom unit cell): 1.8 min on 4 vCPUs (AMD EPYC)."]}}